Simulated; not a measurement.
{"subject": "Segregation of O as an interstitial to the metastable form of the coincidence interface of Si-terminated NiSi2(111) with O-terminated α-quartz SiO2(0001)", "series": ["Guests as interstitials at the metastable form of the coincidence interface of Si-terminated NiSi2(111) with O-terminated α-quartz SiO2(0001), in which the guest changes", "O as an interstitial at the interfaces of NiSi2 (fluorite), in which the other material or the faces that meet changes"], "method": "Plane-wave PAW r²SCAN, at a cutoff of 540 eV, with no spin–orbit coupling, zero-point energy or entropy. The periodic cell has 179 sites and one guest for every 0.88 nm² of the interface, 10.1 Å from its images. Its size is fixed, and its second interface, whose atoms are held, is 16.7 Å away across the NiSi2. The learned potential PET-MAD proposed forms at the interface from 66 starts. r²SCAN relaxed 7 of those forms, mostly the likeliest to be lowest. The perfect crystal, in a cell of 96 sites, was searched likewise. Throughout, the perfect crystal included, the guest is an added atom. It may prefer another sort of site, which isn't compared here. A guest beside a vacancy wasn't tried, and a large one may lie lower there. Nor was it tried on the sites of the SiO2 or inside that, where it may lie lower. Relaxations ran to 0.015 eV/Å, looser than the program's default, on 4 k-points with a Gaussian smearing of 0.25 eV. Each energy is a single point on 24 k-points, at a smearing of 0.15 eV, with a search for lower electronic states, extrapolated to no smearing. In those the program solves a few k-points and interpolates to the rest, which isn't its default, and the search's trials take a coarser mesh. The other cells' meshes are about as dense. The other methods are such single points on r²SCAN's lowest structures, scaled to their own volume of NiSi2: PBEsol (510 eV, lengths × 1.0007) and RPBE (510 eV, lengths × 1.0174). Neighbours are an element's atoms up to 1.25 times as far as its nearest. A segregation energy is a form's energy less that of the guest's lowest form in the perfect crystal, so a negative one means that the interface binds it. Whether the guest would dissolve or precipitate isn't tested.", "known_errors": "In our tests on 6 cases at interfaces, twice the area moved the lowest segregation energy by 0.04 eV on average (8% of the mean size, and at most 0.11 eV), and the change in the work of separation by 0.07 eV on average (8% of the mean size, and at most 0.18 eV). Harder searches on other potentials found a form over 0.05 eV lower, in the bulk or at the interface, in none of 20 random cases, and on the faces in 4 of 20. None of those tests had a compound wire or SiO2. An added guest in a conducting compound has many forms. ", "lab_check": "Too few measurements could be compared to pass or fail our segregation energies at interfaces. Against the only one, a loosely measured enthalpy at Al's interface with Al₂O₃, r²SCAN bound the guest too weakly, by 57% of the measured size.", "clean_interface": {"method": "r²SCAN", "surface_cells_of_wire_and_partner": [7, 4], "angle_between_their_shortest_lattice_vectors_deg": 19.1, "wire_strain_percent": 0, "partner_principal_strains_percent": [2.4, 2.4], "wire_thickness_A": 16.7, "partner_thickness_A": 10.9, "wire_atoms_in_a_full_layer": 21, "wire_atoms_added_at_the_interface": 6, "wires_outer_layers": [{"atoms": 27, "spacing_from_the_partners_first_layer_A": 3.19}], "pairs_across_the_interface": {"Ni-O": {"shortest_A": 3.21}, "Ni-Si": {"shortest_A": 3.96}, "Si-O": {"shortest_A": 1.61, "within_2.12_A": {"pairs_per_nm2": 9.1, "mean_A": 1.64}}, "Si-Si": {"shortest_A": 3.0}}, "a_layer_of_the_wire": "It has 3 planes, over which its values are means. The outermost plane is 1.78 Å from the partner's first layer.", "work_of_separation_J_m2": 5.47, "parted_face": "The faces keep the interface's own arrangement or number of atoms, so they aren't both perfect.", "work_of_adhesion_against_a_perfect_face_J_m2": 4.78, "work_of_parting_one_layer_within_the_wire_J_m2": 2.41, "bonds_that_the_partners_bare_face_formed_A": {"O-O": [1.45, 1.45]}, "partner": "Every layer of it has distorted, by 0.23 to 0.83 Å.", "found_by": "learned potentials' searches over translations and the number of the wire's formula units, with the lowest forms relaxed in r²SCAN. The orientation and termination were chosen, and the interface was kept sharp.", "antisites": "The clean interface already has Ni on a site of the crystal's Si (2.4 Å from the plane). Sites here are named by their atoms in the clean cell. So a guest or vacancy in such an atom's place is really on the other sublattice, and its binding includes that antisite's removal, while the other element in its place restores the crystal's order."}, "doubts": ["Some of these results are doubtful; see the notes after them."], "in_the_perfect_crystal": [{"form": "interstitial", "r²SCAN": {"nearest_site_of_the_clean_cell_A": 1.39, "guest_to_neighbours_A": {"Si": [1.67, 1.67], "Ni": [1.9]}, "guest_Voronoi_volume_A3": 11.4, "largest_move_of_the_host_A": 0.43, "guest_Bader_charge_e": -1.66}}], "at_the_interface": [{"form": "interstitial, 0.6 Å from the plane", "such_places_per_nm2": 1.14, "r²SCAN": {"nearest_site_of_the_clean_cell_A": 1.8, "guest_to_neighbours_A": {"Si": [1.65, 1.67]}, "guest_Voronoi_volume_A3": 17.9, "largest_move_of_the_host_A": 0.66, "guest_Bader_charge_e": -1.67, "segregation_energy_eV": -3.38}}, {"form": "interstitial, 0.7 Å from the plane", "such_places_per_nm2": 1.14, "r²SCAN": {"nearest_site_of_the_clean_cell_A": 1.37, "guest_to_neighbours_A": {"Si": [1.63, 1.64]}, "guest_Voronoi_volume_A3": 17.9, "largest_move_of_the_host_A": 0.34, "guest_Bader_charge_e": -1.68, "segregation_energy_eV": -3.12}}, {"form": "interstitial, 0.4 Å from the plane, towards the SiO2", "such_places_per_nm2": 1.14, "r²SCAN": {"nearest_site_of_the_clean_cell_A": 1.43, "guest_to_neighbours_A": {"Si": [1.64, 1.65]}, "guest_Voronoi_volume_A3": 15.3, "largest_move_of_the_host_A": 0.5, "guest_Bader_charge_e": -1.69, "segregation_energy_eV": -3.09}}, {"form": "interstitial, 0.5 Å from the plane", "such_places_per_nm2": 1.14, "r²SCAN": {"nearest_site_of_the_clean_cell_A": 1.87, "guest_to_neighbours_A": {"Si": [1.67, 1.69]}, "guest_Voronoi_volume_A3": 16.4, "largest_move_of_the_host_A": 1.22, "guest_Bader_charge_e": -1.67, "segregation_energy_eV": -2.62}}, {"form": "interstitial, on the plane", "such_places_per_nm2": 1.14, "r²SCAN": {"nearest_site_of_the_clean_cell_A": 1.26, "guest_to_neighbours_A": {"Si": [1.63, 1.65]}, "guest_Voronoi_volume_A3": 13.9, "largest_move_of_the_host_A": 0.44, "guest_Bader_charge_e": -1.68, "segregation_energy_eV": -2.49}}, {"form": "interstitial, 0.5 Å from the plane", "such_places_per_nm2": 1.14, "r²SCAN": {"nearest_site_of_the_clean_cell_A": 1.24, "guest_to_neighbours_A": {"Si": [1.68, 1.71], "Ni": [2.14]}, "guest_Voronoi_volume_A3": 13.8, "largest_move_of_the_host_A": 1.07, "guest_Bader_charge_e": -1.62, "segregation_energy_eV": -2.45}}], "lowest_form": {"segregation_energy_eV": {"r²SCAN": -3.38, "PBEsol": -3.15, "RPBE": -3.08}, "agreement": "The methods agree on the sign. In r²SCAN, PBEsol and RPBE the interface binds the guest. They span 0.30 eV, or 9% of the largest."}, "cohesion": {"method": "The cell is parted between its two materials by 13 Å of vacuum, with a dipole correction, and relaxed. The change in the work of separation is the guest's energy on the faces less that in its lowest form at the interface (Rice and Wang's measure), so a positive one strengthens it and a negative one embrittles it. This is ideal brittle parting, with no plasticity, and it matters only as far as the guest gathers there. r²SCAN relaxed 3 of the potential's forms on the faces. The two materials stay joined at the cell's second interface.", "lab_check": "This sort missed its lab check, of the sign of a guest's effect on adhesion. With the guest in the lowest form that counted on either face, r²SCAN (in some cases r²SCAN+rVV10) had the right sign in 12 of 13 cases where it lowers a measured adhesion, and in 6 of 11 where it raises one (3 of 11 before we found values on oxides' faces unsound, and stopped counting them). With the guest kept on the wire's face those were 9 of 13 and 9 of 11. Most of the measurements are loose, and a bare face can be far more reactive than a real one.", "doubts": ["The bare oxygen-rich face is far more reactive than a real one, and the lowest way of pairing its oxygens wasn't searched for.", "Some of these results are doubtful; see the notes after them."], "with_the_guest_on_the_face_of_the_wire": {"form": "added, 0.2 Å beyond the outermost plane of the face of NiSi2", "r²SCAN": {"guest_to_neighbours_A": {"Si": [1.64, 1.71]}, "largest_move_of_the_host_A": 0.58, "guest_Bader_charge_e": -1.67, "change_in_work_function_eV": -0.08, "segregation_energy_eV": -3.16}, "change_in_work_of_separation_eV_per_guest": {"r²SCAN": 0.22, "PBEsol": 0.15, "RPBE": 0.16}, "at_this_coverage": {"r²SCAN": {"J_m2": 0.04, "percent_of_the_clean_work": 0.7}}, "agreement": "The methods agree on the sign. In r²SCAN, PBEsol and RPBE it raises the work of this parting, which may not be the easiest. They span 0.07 eV, or 32% of the largest."}, "with_the_guest_on_the_face_of_the_other_material": "No value is given. That parting may be the easier one.", "notes_on_the_results": {"doubts": ["In r²SCAN, PBEsol and RPBE, on the faces, the cell without the guest is magnetic, and the guest can change its moments.", "The clean NiSi2 parts more easily within itself, so this isn't where the joint would break, and its own atoms may also gain by staying on the other face.", "So its faces are metastable, and the value of a guest that disturbs them is unsure by up to about 1.2 eV."]}}, "structure": {"about": "The lowest form at the interface, relaxed in r²SCAN, in Å, from the guest outwards. The interface is normal to z.", "cell": [[9.52, 3.298, 0.0], [-7.616, 6.596, 0.0], [-0.165, -0.34, 27.524]], "atoms": "O 0.00 0.00 0.00; Si -0.19 0.70 -1.49; Si -0.44 -1.48 0.64; O -1.79 -1.01 1.46; O 0.73 -1.85 1.73; Ni -0.27 -1.49 -2.46; Si 1.67 -2.49 -1.48; Si -2.44 0.23 2.27; Ni 1.68 1.76 -2.32; O 0.96 1.53 2.93; Si 1.62 -0.35 -3.01; Ni -0.37 -3.36 -0.74; O -2.79 1.57 1.39; Si -2.24 -2.42 -1.52; Ni -2.08 1.90 -2.31; Si -2.12 -0.27 -2.96; O 3.14 1.01 1.70; O -1.48 0.70 3.47; Si 2.30 2.22 2.37; Si 3.62 0.84 -1.49; Si 4.04 0.10 0.73; Si -0.14 3.04 -2.79; O 1.98 3.41 1.31; Si 3.63 -2.08 -0.08; Si 1.55 -3.01 2.51; Si -0.03 1.03 4.09; Si -4.08 0.96 -1.44; Ni 3.54 -1.41 -2.38; Si 1.12 4.51 0.42; Si -4.08 2.20 0.61; O 2.73 -2.18 3.24; Ni 1.60 4.15 -1.73; Ni -4.04 -1.26 -2.25; O -3.86 -0.28 2.83; Si -0.33 -3.70 -3.09; Si -0.28 -1.42 -4.65; O 0.50 -0.30 4.87; O 0.53 -3.79 3.47; Si 1.63 1.89 -4.55; O -2.14 -3.64 3.27; Si -2.14 1.90 -4.56; O 3.16 2.81 3.61; O -0.20 2.24 5.15; Ni 1.62 -0.32 -5.41; O 5.53 -0.04 1.41; Si -0.87 -3.80 4.27; Ni -2.18 -0.29 -5.38; Si -4.01 2.97 -3.04; O -0.87 -2.57 5.31; Si 3.52 -1.40 -4.62; O -5.36 2.38 1.65; Si -0.24 -1.24 5.97; Si 4.09 -1.98 4.08; Ni -0.26 3.01 -5.36; Si 5.39 -0.19 -2.98; Si -0.28 0.82 -6.11; Si 5.45 -2.52 -1.54; Si -4.08 -1.35 -4.51; O 4.16 -0.51 4.72; Si -4.84 -0.23 4.11; Ni -0.31 -3.60 -5.45; O 5.37 -2.11 3.08; Si -6.04 -0.23 -2.77; Ni -5.93 2.02 -2.38; O -1.46 -0.40 6.59; Si 1.62 -2.52 -6.15; O -4.35 -1.39 5.12; Si 6.40 -1.14 2.25; O -4.76 1.19 4.87; O 0.91 4.67 5.01; Si 0.38 3.49 5.97; Si -2.21 -2.48 -6.13; Si 3.51 0.83 -6.10; O 4.07 -3.09 5.25; O 0.80 -1.68 7.13; Si -4.08 0.79 -6.10; Ni -4.07 2.99 -5.39; Si 4.66 0.56 5.83; Si 1.63 4.09 -6.09; O 3.37 0.93 6.72; Ni 5.41 -0.26 -5.35; Ni 7.20 -1.29 -2.31; Si -4.25 2.25 5.98; O 1.63 3.01 6.87; O 7.30 -2.03 1.25; O -3.12 1.63 6.93; Si -6.00 1.92 -4.60; Si 1.61 -0.30 -7.71; O -0.88 4.04 6.81; Si -2.21 0.54 7.65; Si -2.20 -0.28 -7.69; Ni -5.98 -0.29 -5.32; O 2.07 -3.93 6.88; Si -0.28 3.01 -7.67; Si 2.54 1.93 7.67; Ni -0.30 0.81 -8.46; Si -0.31 -3.58 -7.73; Si 5.45 -2.48 -6.09; Si 1.35 -2.96 7.95; O 1.54 0.94 8.49; O -1.10 1.33 8.53; Si 7.32 -1.40 -4.56; O 5.89 -0.04 6.70; Ni 1.61 -2.50 -8.49; O -3.20 -0.42 8.49; Ni -2.22 -2.47 -8.47; Ni 3.51 0.83 -8.43; Si -4.09 3.01 -7.69; Si -0.30 -1.39 -9.25; Si 5.41 -0.27 -7.67; Ni -4.11 0.82 -8.45; O 0.10 -3.66 8.72; Si 0.26 1.31 9.40; Ni 1.62 4.11 -8.42; Si 1.61 1.93 -9.21; O 4.64 -1.64 8.23; Si -2.20 1.93 -9.20; Si -6.00 -0.28 -7.65; O 2.39 -2.55 9.11; Si 6.12 -1.34 7.66; Si 3.53 -1.37 -9.20; Si -4.12 -1.37 -9.23; Ni 5.43 -2.47 -8.41; O 0.66 2.75 10.00; O -5.92 -0.49 8.55; Si -4.53 -0.53 9.39; Si 3.77 -1.85 9.57; Si -1.12 -3.92 9.73; O -0.03 0.27 10.61; Si -0.32 0.82 -10.81; O 3.33 -0.50 10.37; O -1.67 -2.63 10.56; Si -6.01 1.90 -9.26; Si 1.61 -2.50 -10.82; O -4.48 -1.95 10.17; Si -2.23 -2.46 -10.82; Si 3.50 0.85 -10.78; O -4.48 0.69 10.47; O 7.13 -1.12 8.89; Si -4.12 0.83 -10.80; Si 1.59 4.13 -10.77; Ni -0.30 -1.40 -11.57; Ni 1.58 1.95 -11.50; Si 7.33 -1.38 -9.20; O 4.70 -2.78 10.52; Ni -2.22 1.94 -11.51; Si 1.18 3.34 11.46; O -0.64 -4.94 10.96; Si 4.08 0.64 11.32; Ni 3.54 -1.36 -11.49; Si -0.50 0.48 12.18; Si 5.42 -2.47 -10.76; Ni -4.15 -1.35 -11.53; Si 1.63 -0.24 -12.25; Si -2.23 -0.26 -12.31; Si -2.35 -2.65 12.08; Si 1.45 -2.76 12.32; Si -0.32 3.05 -12.35; Si -4.36 0.53 12.11; Si -0.32 -3.62 -12.37; Ni -6.03 1.88 -11.57; Ni 1.36 -0.64 13.10; Ni -2.44 -0.54 12.99; Ni -0.53 2.75 12.93; Si 3.45 2.99 -12.49; Si -4.12 3.04 -12.28; Ni 3.20 2.55 12.69; Si 5.16 -2.76 12.11; Si 5.42 -0.26 -12.36; Ni -0.49 -3.91 12.93; Si -0.55 -1.71 13.56; Ni 7.31 -1.37 -11.48; Si 1.36 1.57 13.61; Si -2.41 1.65 13.54; Ni 5.30 -0.53 12.90; Ni -4.34 2.68 13.04; Si 3.36 -1.66 13.60; Si -4.35 -1.65 13.59; Si -6.25 1.47 13.53; Si 7.13 -1.69 13.63"}, "notes_on_the_results": {"doubts": ["The clean interface is only metastable. "]}, "run_times": ["relaxations with the learned potential PET-MAD, which propose the guest's sites, 4 runs (96 to 179 atoms): 227 to 1,570 s each on 16 vCPUs (AMD EPYC, Intel Xeon).", "r²SCAN relaxation, 15 runs (96 to 180 atoms): 122 to 2,743 s each on 8 vCPUs (AMD EPYC, Intel Xeon).", "r²SCAN single point, with a search for lower electronic states, in the DFT code, 2 runs (96 to 97 atoms): 524 to 556 s each on 8 vCPUs (AMD EPYC, Intel Xeon).", "PBEsol stresses of the perfect crystal, for its lattice, in the DFT code (3 atoms): 6 s on 16 vCPUs (AMD EPYC).", "PBEsol single point, with a search for lower electronic states, in the DFT code, 2 runs (96 to 97 atoms): 257 to 288 s each on 8 vCPUs (AMD EPYC, Intel Xeon).", "RPBE stresses of the perfect crystal, for its lattice, in the DFT code (3 atoms): 6 s on 16 vCPUs (AMD EPYC).", "RPBE single point, with a search for lower electronic states, in the DFT code, 2 runs (96 to 97 atoms): 280 to 368 s each on 8 vCPUs (AMD EPYC, Intel Xeon).", "r²SCAN single point, with a search for lower electronic states, in the DFT code, 2 runs (179 to 180 atoms): 767 to 811 s each on 16 vCPUs (AMD EPYC, Intel Xeon).", "r²SCAN single point, with a search for lower electronic states, in the DFT code, 6 runs (179 to 180 atoms): 44 to 125 s each on one H100.", "PBEsol single point, with a search for lower electronic states, in the DFT code, 4 runs (179 to 180 atoms): 22 to 90 s each on one H200.", "PBEsol single point, with a search for lower electronic states, in the DFT code (179 atoms): 597 s on 16 vCPUs (Intel Xeon).", "RPBE single point, with a search for lower electronic states, in the DFT code, 4 runs (179 to 180 atoms): 23 to 85 s each on one H200.", "RPBE single point, with a search for lower electronic states, in the DFT code (179 atoms): 441 s on 16 vCPUs (AMD EPYC).", "r²SCAN relaxation (179 atoms): 1,198 s on 16 vCPUs (AMD EPYC).", "r²SCAN relaxation, 6 runs (179 to 180 atoms): 31 to 41 s each on one H200.", "r²SCAN single point, with a search for lower electronic states, in the DFT code, 2 runs (180 atoms): 123 to 136 s each on one H200."]}